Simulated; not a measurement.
{"formula": "GeO2", "space_group": "Pbcn", "property": "electric field gradients and quadrupole couplings", "method": {"name": "r²SCAN", "program": "dft", "known_error": "In our tests on 74 crystals, 83 quadrupole couplings of various elements lay typically 10% from the measured ones, and within 25% four times in five, though small ones can be far off."}, "notes": ["The gradients are for atoms at rest. Vzz is the tensor's principal value of largest size. A coupling is the size of eQVzz/h, for the isotope's tabulated quadrupole moment Q (Stone, IAEA, INDC(NDS)-0833, 2021). A site's number counts its element's sites in the structure's order.", "The remaining notes are on the crystal's structure and ground state.", "A crystal with this formula and space group has been made, but this one began from another, predicted structure, and needn't have the same arrangement of atoms.", "A real form can lie above another if it is made at high pressure or temperature. DFT can also misrank two forms, as r²SCAN puts rutile above anatase, and hcp Co above bcc.", "The gap in r²SCAN is typically 20 to 30% too narrow, by our tests."], "caution": "Some of these results are doubtful; see the notes after them.", "structure": {"cell": {"a": 4.341, "b": 5.31, "c": 14.433}, "sites": [["Ge", "4c", 0, 0.0516, 0.25], ["Ge", "8d", 0.0037, 0.3554, 0.084], ["O", "8d", 0.2088, 0.3724, 0.5293], ["O", "8d", 0.2123, 0.0854, 0.3621], ["O", "8d", 0.2298, 0.3243, 0.195]], "relaxed_in": "r²SCAN", "starting_structure": "a guess, made by putting other elements into another crystal's structure, and relaxing or resizing it with learned potentials"}, "values": {"sites": {"Ge1": {"Vzz_1e21_V_per_m2": -2.53, "asymmetry": 0.61, "isotope": "73Ge", "quadrupole_coupling_size_MHz": 12.0, "highest_NQR_line_MHz": 1.94}, "Ge2": {"Vzz_1e21_V_per_m2": -3.35, "asymmetry": 0.83, "isotope": "73Ge", "quadrupole_coupling_size_MHz": 15.9, "highest_NQR_line_MHz": 2.49}, "O1": {"Vzz_1e21_V_per_m2": -13.1, "asymmetry": 0.08, "Vzz_axis": "at 87° to its shortest bond (to Ge)", "isotope": "17O", "quadrupole_coupling_size_MHz": 8.09, "highest_NQR_line_MHz": 2.42}, "O2": {"Vzz_1e21_V_per_m2": -13.1, "asymmetry": 0.13, "Vzz_axis": "at 85° to its shortest bond (to Ge)", "isotope": "17O", "quadrupole_coupling_size_MHz": 8.08, "highest_NQR_line_MHz": 2.42}, "O3": {"Vzz_1e21_V_per_m2": -13.1, "asymmetry": 0.4, "Vzz_axis": "at 85° to its shortest bond (to Ge)", "isotope": "17O", "quadrupole_coupling_size_MHz": 8.13, "highest_NQR_line_MHz": 2.37}}}, "ground_state": {"method": "r²SCAN", "program": "dft", "energy_above_hull_meV_per_atom": 19, "magnetic_order": "none"}, "notes_on_the_results": {"notes": ["By Löwdin's projections, O1's p orbital along the axis of Vzz holds 1.89 electrons, and the two across it 1.58 each on average; O2's p orbital along the axis of Vzz holds 1.89 electrons, and the two across it 1.58 each on average; O3's p orbital along the axis of Vzz holds 1.89 electrons, and the two across it 1.58 each on average. These counts move charge from anions to cations, so they compare only between sites with like neighbours, and to about 0.03 electron. In our tests such counts followed large changes of a gradient, but not always those of about 10%.", "Where the asymmetry is near 1, Vzz's sign and axis say little.", "The remaining notes are on the crystal's structure and ground state.", "The crystal lies 19 meV per atom above another structure of this formula, one from the Materials Project in space group P4_2/mnm."]}, "run_times": {"this_property": ["r²SCAN single point with electric field gradients (36 atoms, 120 k-points): 26 s on 16 vCPUs (Intel Xeon).", "r²SCAN single point (36 atoms, 120 k-points): 27 s on 16 vCPUs (Intel Xeon).", "Together these used 14 vCPU-minutes."]}}